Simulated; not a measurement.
{"formula": "Cu2ZnSiS4", "space_group": "Pc", "property": "point defect", "of": {"defect": "Cu vacancy", "site": ["Cu", "2a", 0, 0.1542, 0]}, "method": {"name": "HSE06 supercell at one k-point, with the atoms held where r²SCAN left them after a search in PBEsol, and corrected for its size", "program": "VASP 6.6.1, with our DFT code for the band gap and the permittivities, and pydefect 0.10.1 for the correction", "known_error": "This sort of defect wasn't checked systematically, but donors' levels deeper than 0.1 eV were 0.3 eV from measured ones on average, and anion vacancies' 0.5 eV."}, "notes": ["The remaining notes are on the crystal's structure and ground state.", "r²SCAN puts Cu's and Ag's filled d levels too high, so such a compound's gap is typically 0.6 to 1.1 eV too narrow, and can close."], "caution": "Some of these results are doubtful; see the notes after them.", "structure": {"cell": {"a": 6.112, "b": 6.368, "c": 9.575, "beta": 129.64}, "sites": [["Cu", "2a", 0, 0.1542, 0], ["Cu", "2a", 0.2458, 0.329, 0.7508], ["Zn", "2a", 0.747, 0.3254, 0.2467], ["Si", "2a", 0.5033, 0.1732, 0.499], ["S", "2a", 0.1566, 0.175, 0.5034], ["S", "2a", 0.3762, 0.3297, 0.2586], ["S", "2a", 0.6209, 0.1424, 0.9947], ["S", "2a", 0.8625, 0.3263, 0.7397]], "relaxed_in": "r²SCAN", "starting_structure": "a calculated one from the Materials Project"}, "values": {"host_band_gap_eV": 3.05, "stable_charges": [0, -1], "transition_levels": [{"charges": "0/-1", "above_valence_band_eV": 0.17, "below_conduction_band_eV": 2.88, "kind": "shallow acceptor"}]}, "ground_state": {"method": "r²SCAN", "program": "our DFT code", "energy_above_hull_meV_per_atom": 0, "magnetic_order": "none"}, "notes_on_the_results": {"notes": ["Charges from +1 to −1 were calculated, in a supercell of 64 atoms whose images lie 11.5 Å apart. There, at one mean-value k-point, away from Γ, VASP relaxed seven defect structures with PBEsol, and then, with r²SCAN, the best at each charge that the defect held. A relaxation stops, often at its first step in the second functional, once it is predicted to gain under 4 meV more in the first or 8 meV in the second, and that gain is counted. One that runs out of steps may have up to 50 meV left. The size correction (after Kumagai and Oba) uses a static permittivity of 8.5 to 9.0 by axis. Of two sites it is on the one that is lowest at a charge of −1, by 0.05 eV in PBEsol. Its other charges were started only there, and on another site its levels may differ.", "VASP then ran HSE06 on two of the defect's structures and on the perfect cell, with the atoms held. Those are the states that were stable in r²SCAN or might become so, and the hybrid hasn't tested any other charge. The valence-band top is the perfect cell's highest level, moved by r²SCAN's step from its k-point to the true top, and the gap of 3.1 eV is HSE06's by our DFT code.", "As the Fermi level rises through the gap, the defect's charge goes from 0 to −1. (0/−1) is shallow: no deeper state of its hole was found, and a hydrogen-like model with a calculated band mass of 0.95 free-electron masses binds it by roughly 0.17 eV. No positive state was found to be stable in the gap.", "Counting from the valence-band top, the study from r²SCAN's energies, in the same gap, has (0/−1) shallow, about 0.17 eV from the valence-band top by a hydrogen-like model.", "At a charge of −1, its 4 nearest S (at first 2.29 to 2.33 Å away) move by under 0.05 Å on average.", "In HSE06 some of the charge is in a band at a charge of 0, so that state is left out.", "These further numbers aren't settled. A state at a charge of 0 isn't counted, since some of the charge is in a band. If it is counted, then by HSE06's own states, at 0 and −1, (0/−1) lies 0.16 eV above the valence-band top. The energy of so spread a hole depends on the cell. At its one k-point, the perfect crystal's highest filled level lies 0.12 eV below the valence-band top, and the hole gains up to 0.11 eV by exchange with itself.", "A shallow level's depth isn't the hybrid's own, since the model takes its mass and permittivity from the study in r²SCAN. HSE06 often makes so wide a gap too narrow, by a few tenths of an eV or, in the widest, by over 2 eV, so levels may lie further from one edge or both than is given, and one just inside the true gap may be missed."]}, "run_times": {"this_property": ["Our DFT code, r²SCAN single point (16 atoms, 36 k-points): 18 s on 4 vCPUs (Intel Xeon Platinum 8488C).", "Our DFT code, HSE06 single point with band energies (16 atoms, 36 k-points, bands at 3 k-points): 1.7 min on 16 vCPUs (AMD EPYC).", "Our DFT code, r²SCAN single point with band energies (16 atoms, 64 k-points, bands at 4 k-points): 24 s on 4 vCPUs (AMD EPYC).", "Our DFT code, r²SCAN DFPT Γ-point phonons, permittivity and Born charges with their ground state (16 atoms, 54 k-points, further k-points of its own for the field's response): 7.7 min on 4 vCPUs (Intel Xeon Platinum 8259CL).", "pydefect, finite-size charge corrections, 7 runs: 2 to 5 s each on 4 vCPUs, summing to 17 s.", "Its runs, timed or not, include those on the perfect crystal, and the semilocal search for the defect's structures."]}}